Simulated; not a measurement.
{"formula": "Au4InBi2Sb", "space_group": "I4/mmm", "property": "Bader charges", "method": {"name": "r²SCAN+rVV10, with Bader's analysis of the density", "program": "our DFT code", "known_error": "In our tests on over 100 crystals, our DFT code's and VASP's mean charges of an element differed by 0.01 e in the median, and by about 0.3 e at most, in perchlorates, where our DFT code's match a calculation with all the electrons."}, "notes": ["A Bader charge is not an oxidation state: in a salt it's usually smaller, and in an alloy it also counts how the atoms share the space.", "Our own script averages the atoms' charges, and gives any maximum of the density on a bond between two like atoms of a non-metal or metalloid to those atoms.", "Electrons between the atoms, as in an electride, count as an atom's unless the density has a maximum there.", "The values leave out spin–orbit coupling."], "structure": {"cell": {"a": 5.766, "c": 11.496}, "sites": [["Au", "4c", 0, 0.5, 0], ["Au", "4e", 0, 0, 0.2454], ["In", "2a", 0, 0, 0], ["Bi", "4d", 0, 0.5, 0.25], ["Sb", "2b", 0, 0, 0.5]], "relaxed_in": "r²SCAN+rVV10", "starting_structure": "a calculated one from the Alexandria database"}, "values": {"mean_charges_e": {"Au": -0.63, "In": 0.76, "Bi": 0.64, "Sb": 0.48}, "mean_basin_volumes_Å3": {"Au": 25.1, "In": 19.6, "Bi": 23.6, "Sb": 23.8}}, "ground_state": {"method": "r²SCAN+rVV10", "program": "our DFT code", "energy_above_hull_meV_per_atom": 63, "magnetic_order": "none"}, "notes_on_the_results": {"notes": ["The remaining notes are on the crystal's structure and ground state.", "The crystal's relaxation began in space group Fmmm with 8 atoms in the primitive cell, and ended within 0.03 Å of the higher symmetry of space group I4/mmm."]}, "run_times": {"this_property": ["Our DFT code, r²SCAN+rVV10 single point with Bader charges (8 atoms, 576 k-points): 12 s on 16 vCPUs (AMD EPYC)."]}}